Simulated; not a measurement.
{"formula": "BaInAlTe4", "space_group": "P4/nbm", "property": "phonon spectrum", "method": {"name": "harmonic phonons by finite displacements in r²SCAN+rVV10", "program": "The DFT code for the forces and phonopy 4.13 for the interpolation, with our own scripts for the force constants and sums", "known_error": "In our tests of r²SCAN on insulators without moments, the highest optical frequency at Γ, without any longitudinal shift, was typically 1.3% from the measured one (91 crystals) and the entropy at 298 K 1.2% (62), with nine in ten within about 6 and 4%, but one soft polar mode was 30% too low."}, "notes": ["The force constants are from frozen waves at 6 distinct wavevectors, on a superlattice that is at least 14 Å across.", "The LO–TO splitting is from Born charges and ε∞ found by perturbation theory with r²SCAN.", "The optical frequencies at Γ are without the shift of the longitudinal modes.", "The sums over the modes are given whether or not the crystal survives to each temperature, and leave out anharmonicity and thermal expansion.", "An instability between the calculated wavevectors could be missed, as could a weak one to a uniform strain.", "The Debye temperature is that of a Debye spectrum with the same mean frequency, and can lie far from the usual one, which rests on the sound waves.", "The dispersion's lines are in the reciprocal axes of the conventional cell, and run from Γ up to the wave that doubles the primitive cell. A point with * is interpolated, which is least sure for the lowest branches, and can make a real mode imaginary. At ζ = 0 the longitudinal modes have their shift for that direction.", "The values leave out spin–orbit coupling.", "The remaining notes are on the crystal's structure and ground state.", "The gap in r²SCAN+rVV10 is typically 20 to 30% too narrow, by our tests.", "With spin–orbit coupling a gap in r²SCAN+rVV10 is usually too narrow, so it needn't be nearer the real one than the gap without."], "structure": {"origin_choice": 2, "cell": {"a": 8.606, "c": 7.01}, "sites": [["Ba", "2a", 0.25, 0.25, 0], ["In", "2d", 0.75, 0.25, 0.5], ["Al", "2c", 0.75, 0.25, 0], ["Te", "8m", 0.0786, 0.9214, 0.2345]], "relaxed_in": "r²SCAN+rVV10", "starting_structure": "a calculated one, made by putting other elements into a structure from the Materials Project or the Crystallography Open Database and relaxing it with the learned potential PET-OMat"}, "values": {"has_imaginary_modes": false, "highest_frequency_cm-1": 329, "optical_frequencies_at_gamma_cm-1": [30, 41, 41, 50, 57, 57, 64, 66, 66, 67, 70, 70, 80, 84, 84, 85, 87, 92, 92, 98, 101, 107, 107, 118, 123, 140, 140, 152, 152, 160, 160, 176, 182, 285, 285, 297, 297, 308, 318], "highest_longitudinal_frequency_at_gamma_cm-1": 329, "frequencies_at_zone_boundary_cm-1": {"A": [25, 25, 42, 42, 51, 51, 51, 51, 57, 57, 63, 63, 69, 69, 71, 71, 75, 75, 89, 89, 94, 94, 98, 98, 105, 105, 127, 127, 137, 137, 153, 153, 161, 161, 189, 189, 291, 291, 293, 293, 318, 318], "Z": [26, 26, 38, 42, 42, 48, 48, 57, 57, 60, 66, 67, 72, 72, 72, 75, 76, 80, 80, 82, 83, 89, 96, 96, 109, 109, 127, 127, 137, 139, 153, 153, 160, 160, 186, 199, 289, 289, 293, 293, 311, 327], "X": [28, 28, 29, 29, 44, 44, 50, 50, 56, 56, 64, 64, 69, 69, 70, 70, 85, 85, 86, 86, 97, 97, 102, 102, 106, 106, 122, 122, 140, 140, 156, 156, 159, 159, 179, 179, 290, 290, 296, 296, 313, 313], "R": [34, 34, 42, 42, 45, 45, 52, 52, 59, 59, 62, 62, 67, 67, 73, 73, 76, 76, 86, 86, 88, 88, 104, 104, 104, 104, 127, 127, 137, 137, 157, 157, 157, 157, 190, 190, 291, 291, 292, 292, 318, 318], "M": [37, 37, 40, 40, 40, 40, 42, 42, 48, 48, 68, 68, 70, 70, 72, 72, 86, 86, 89, 89, 94, 94, 100, 100, 106, 106, 123, 123, 141, 141, 152, 152, 162, 162, 179, 179, 287, 287, 295, 295, 313, 313]}, "dispersion_cm-1": {"(ζ, 0, 0)": {"ζ = 0": [0, 0, 0, 30, 41, 41, 50, 57, 57, 64, 66, 66, 67, 70, 71, 80, 84, 84, 85, 87, 92, 92, 98, 101, 107, 117, 118, 123, 140, 140, 152, 160, 160, 160, 176, 182, 285, 295, 297, 297, 308, 318], "ζ = 1/4*": [15, 16, 26, 32, 37, 43, 46, 56, 60, 60, 64, 65, 68, 69, 69, 77, 83, 85, 86, 86, 93, 98, 99, 101, 105, 113, 119, 123, 140, 140, 153, 159, 159, 160, 177, 181, 286, 295, 295, 297, 309, 316], "ζ = 1/2": [28, 28, 29, 29, 44, 44, 50, 50, 56, 56, 64, 64, 69, 69, 70, 70, 85, 85, 86, 86, 97, 97, 102, 102, 106, 106, 122, 122, 140, 140, 156, 156, 159, 159, 179, 179, 290, 290, 296, 296, 313, 313]}, "(ζ, ζ, 0)": {"ζ = 0": [0, 0, 0, 30, 41, 41, 50, 57, 57, 64, 66, 66, 67, 70, 71, 80, 84, 84, 85, 87, 92, 92, 98, 101, 107, 117, 118, 123, 140, 140, 152, 160, 160, 160, 176, 182, 285, 295, 297, 297, 308, 318], "ζ = 1/4*": [19, 21, 35, 36, 39, 40, 44, 54, 56, 61, 63, 66, 67, 68, 73, 75, 80, 86, 89, 89, 91, 99, 101, 102, 106, 108, 121, 124, 140, 140, 152, 156, 161, 161, 178, 180, 286, 292, 295, 296, 310, 315], "ζ = 1/2": [37, 37, 40, 40, 40, 40, 42, 42, 48, 48, 68, 68, 70, 70, 72, 72, 86, 86, 89, 89, 94, 94, 100, 100, 106, 106, 123, 123, 141, 141, 152, 152, 162, 162, 179, 179, 287, 287, 295, 295, 313, 313]}, "(0, 0, ζ)": {"ζ = 0": [0, 0, 0, 30, 41, 41, 50, 57, 57, 64, 66, 66, 70, 70, 70, 80, 84, 84, 85, 87, 92, 92, 98, 102, 107, 107, 118, 123, 140, 140, 152, 152, 160, 160, 182, 198, 285, 285, 297, 297, 308, 328], "ζ = 1/4*": [19, 19, 34, 39, 41, 41, 51, 51, 54, 62, 62, 67, 71, 71, 71, 79, 83, 83, 84, 86, 88, 93, 93, 96, 108, 108, 123, 125, 139, 139, 153, 153, 159, 159, 184, 198, 287, 287, 295, 295, 310, 328], "ζ = 1/2": [26, 26, 38, 42, 42, 48, 48, 57, 57, 60, 66, 67, 72, 72, 72, 75, 76, 80, 80, 82, 83, 89, 96, 96, 109, 109, 127, 127, 137, 139, 153, 153, 160, 160, 186, 199, 289, 289, 293, 293, 311, 327]}}, "density_of_states": {"bin_width_cm-1": 20, "percent_of_modes": [1, 8, 15, 16, 15, 7, 8, 9, 2, 4, 0, 0, 0, 0, 10, 4, 1]}, "mean_frequency_cm-1": 121, "mean_frequency_by_element_cm-1": {"Ba": 75, "In": 117, "Al": 273, "Te": 96}, "debye_temperature_of_the_mean_frequency_K": 233, "widest_gap_cm-1": 86, "branch_groups": [{"branches": 28, "range_cm-1": [0, 127], "kinetic_energy_percent": {"Te": 66, "Ba": 21, "In": 10}}, {"branches": 2, "range_cm-1": [137, 142], "kinetic_energy_percent": {"Te": 97}}, {"branches": 4, "range_cm-1": [152, 162], "kinetic_energy_percent": {"Te": 52, "In": 46}}, {"branches": 2, "range_cm-1": [176, 199], "kinetic_energy_percent": {"In": 60, "Te": 39}}, {"branches": 4, "range_cm-1": [285, 297], "kinetic_energy_percent": {"Al": 86, "Te": 12}}, {"branches": 2, "range_cm-1": [308, 329], "kinetic_energy_percent": {"Al": 90}}], "zero_point_energy_meV_per_atom": 22.6, "vibrational_free_energy_meV_per_atom": {"50 K": 21, "100 K": 13, "200 K": -16, "298 K": -57, "600 K": -225, "1000 K": -508}, "vibrational_entropy_J_per_K_mol_atoms": {"50 K": 9.1, "100 K": 20.2, "200 K": 34.9, "298 K": 44.3, "600 K": 61.4, "1000 K": 74.0}, "isochoric_heat_capacity_J_per_K_mol_atoms": {"50 K": 12.7, "100 K": 19.1, "200 K": 22.9, "298 K": 24.0, "600 K": 24.7, "1000 K": 24.9}, "isochoric_specific_heat_at_298_K_J_per_g_K": 0.212, "mean_on_site_force_constant_N_per_m": {"Ba": 53, "In": 119, "Al": 127, "Te": 90}, "rms_displacement_along_one_axis_at_298_K_Å": {"Ba": 0.136, "In": 0.129, "Al": 0.122, "Te": 0.125}, "rms_displacement_along_one_axis_at_0_K_Å": {"Ba": 0.045, "In": 0.044, "Al": 0.056, "Te": 0.043}, "rms_displacement_by_axis_at_298_K_Å": {"Ba": {"c": 0.16, "perpendicular to c": 0.122}, "In": {"c": 0.098, "perpendicular to c": 0.142}, "Al": {"c": 0.109, "perpendicular to c": 0.129}, "Te": {"c": 0.12, "perpendicular to c": 0.127}}}, "ground_state": {"method": "r²SCAN+rVV10", "program": "dft", "energy_above_hull_meV_per_atom": 3, "magnetic_order": "none"}, "notes_on_the_results": {"notes": ["The zone's boundary is listed only where a wave doubles the cell. The softest mode there has 48% of its kinetic energy on Te, 31% on Ba and 21% on In. Ba moves furthest."]}, "run_times": {"this_property": ["r²SCAN+rVV10 single point (14 atoms, 64 k-points): 36 s on 4 vCPUs (AMD EPYC).", "r²SCAN+rVV10 single point, 35 runs: from 17 s (14 atoms, 64 k-points) to 51 s (28 atoms, 32 k-points) on 16 vCPUs (AMD EPYC), summing to 19 min.", "r²SCAN DFPT permittivity and Born charges with their ground state (14 atoms, 54 k-points, 128-point k-mesh for the density and further k-points of its own for the field's response): 1.7 min on 16 vCPUs (AMD EPYC).", "phonopy, phonon spectrum and thermal properties from given force constants (14 atoms): 2 s on 4 vCPUs (AMD EPYC).", "phonopy, phonon density of states from given force constants (14 atoms): 2 s on 4 vCPUs (AMD EPYC).", "phonopy, phonon dispersion from given force constants (14 atoms): 2 s on 4 vCPUs (AMD EPYC).", "Together these used 5.7 vCPU-hours."]}}